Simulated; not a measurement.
{"formula": "Ba2YTiO6", "space_group": "Fm-3m", "property": "magnetic ground state among collinear orders", "method": {"name": "r²SCAN", "program": "dft", "known_error": "On oxides and halides that come out as metals without a U in our tests, it told rightly whether a magnet has a net moment or is an antiferromagnet in 25 of 44, and gave moments to 32 of 38 that have no magnetic order. Its competing phases and elements may have used any of our builds. Put on one zero, their energies agreed within 0.13 meV per atom in nine of ten, but about one magnetic run in fifty ended in another state."}, "notes": ["The moments are spins alone, and a site's is that within a sphere whose radius is about 0.4 of its atom's shortest bond.", "r²SCAN can give a metal moments that are too large, or that the real one lacks, and can choose the wrong order."], "caution": "Some of these results are doubtful; see the notes after them.", "structure": {"cell": {"a": 8.39}, "sites": [["Ba", "8c", 0.25, 0.25, 0.25], ["Y", "4a", 0, 0, 0], ["Ti", "4b", 0.5, 0.5, 0.5], ["O", "24e", 0.2659, 0, 0]], "relaxed_in": "r²SCAN", "starting_structure": "a calculated one from the Alexandria database"}, "values": {"magnetic_order": "ferromagnetic", "kind_of_order_is_decided_in_this_method": true, "net_moment_μB_per_formula_unit": 1.0, "magnetisation_T": 0.079, "site_moments_μB": {"Ti": -0.04, "O": 0.17}, "spin_polarisation_at_fermi_level_percent": -100, "whole_band_gap_of_the_insulating_spin_eV": 3.88, "list_of_orders": [{"order": "parallel spins", "energy_meV_per_magnetic_atom": 0}, {"order": "no moments", "energy_meV_per_magnetic_atom": 8.2}]}, "ground_state": {"method": "r²SCAN", "program": "dft", "energy_above_hull_meV_per_atom": 74}, "notes_on_the_results": {"notes": ["By their coarse meshes of k-points, the list's energies can be several meV off.", "The polarisation is averaged over about 0.1 eV, and is negative since it favours the minority spin.", "This is the lowest state found from eight collinear starts. The list's distances and energies, per O, are from rougher runs with fewer k-points, on the structure relaxed from parallel spins. With the full k-points, and relaxed only where that promised a gain, the best other state lies 7.9 meV per O higher.", "It is a half-metal, with its gap in the majority spin. The crystal's carriers and moments are those of holes in its anions' p bands. A functional without exact exchange spreads such holes too far, and so can a hybrid on the same symmetric structure. A real crystal would probably trap them, on single anions or in bonds between two, and not be a magnetic metal."]}}